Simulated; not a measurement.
{"formula": "LaPt2In5", "space_group": "Immm", "property": "electric field gradients and quadrupole couplings", "method": {"name": "r²SCAN", "program": "dft", "known_error": "These runs use's own PAW data, which differ from the ground state's."}, "notes": ["The gradients are for atoms at rest. Vzz is the tensor's principal value of largest size. A coupling is the size of eQVzz/h, for the isotope's tabulated quadrupole moment Q (Stone, IAEA, INDC(NDS)-0833, 2021). A site's number counts its element's sites in the structure's order.", "Spin–orbit coupling is left out, which can move the gradients at and beside Pt and In. In our tests it moved some heavy elements' by next to nothing, and Bi's in Bi₂Se₃ by over half.", "At La, In1 and In2, a coarser mesh of k-points may change the gradient by up to a quarter, or by 0.04 × 10²¹ V/m² where it is small.", "We haven't compared a gradient at Pt with measurement, so the known error doesn't cover it."], "caution": "Some of these results are doubtful; see the notes after them.", "values": {"sites": {"La": {"Vzz_1e21_V_per_m2": 18.3, "asymmetry": 0.21, "isotope": "139La", "quadrupole_coupling_size_MHz": 91.2, "highest_NQR_line_MHz": 19.5}, "Pt": {"Vzz_1e21_V_per_m2": 4.08, "asymmetry": 0.57, "Vzz_axis": "along a"}, "In1": {"Vzz_1e21_V_per_m2": -18.5, "asymmetry": 0.2, "isotope": "115In", "quadrupole_coupling_size_MHz": 345, "highest_NQR_line_MHz": 57.3}, "In2": {"Vzz_1e21_V_per_m2": -8.66, "asymmetry": 0.29, "isotope": "115In", "quadrupole_coupling_size_MHz": 162, "highest_NQR_line_MHz": 26.8}}}, "structure": {"cell": {"a": 4.333, "b": 8.181, "c": 10.377}, "sites": [["La", "2a", 0, 0, 0], ["Pt", "4j", 0.5, 0, 0.2415], ["In", "2d", 0.5, 0, 0.5], ["In", "8l", 0, 0.1906, 0.3469]], "relaxed_in": "r²SCAN", "starting_structure": "a calculated one from the Alexandria database"}, "ground_state": {"method": "r²SCAN", "program": "dft", "energy_above_hull_meV_per_atom": 51, "magnetic_order": "none"}, "notes_on_the_results": {"notes": ["At Pt, a coarser mesh of k-points changes the gradient by 11%.", "By Löwdin's projections in the DFT code, Pt's d orbitals hold 9.08 electrons, and dxy + dx²−y² − (dxz + dyz)/2 − dz² is −0.02, with z along the axis of Vzz. These counts move charge from anions to cations, so they compare only between sites with like neighbours, and to about 0.03 electron. A positive imbalance makes Vzz more positive, but uneven p orbitals, which aren't counted, often outweigh it.", "The gradient at Pt is what is left of large parts that cancel."]}, "run_times": {"this_property": ["r²SCAN single point with electric field gradients (8 atoms, 2,304 k-points): 2.5 min on 4 vCPUs (Intel Xeon).", "r²SCAN single point with electric field gradients on a coarser k-mesh as a check (8 atoms, 1,080 k-points): 24 s on 4 vCPUs (Intel Xeon).", "r²SCAN single point (8 atoms, 540 k-points): 22 s on 4 vCPUs (AMD EPYC).", "Together these used 13 vCPU-minutes."]}}